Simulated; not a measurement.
{"formula": "Sr3Zn4Ga4", "space_group": "Immm", "property": "optical response and colour of a metal", "method": {"name": "r²SCAN", "program": "dft", "known_error": "In our tests on 21 metals, its reflectance near 633 nm missed the measured one by 4 percentage points in the median, but by 19 to 28 in copper, TiN and AuAl₂, and in an earlier test by 38 in VN."}, "notes": ["The spectrum is that of independent particles, without local fields or spin–orbit coupling. The free electrons' damping isn't calculated, but taken as 0.1 eV. The transitions between bands are smeared by 0.1 eV, and their lifetimes, which would smooth peaks and dips, are left out.", "A reflectance is a flat surface's at normal incidence, and the colour is that of its mirror reflection in daylight. They and ε are means over polarisations. The film is free-standing and has that mean ε, and the sunlight is AM1.5G. The sphere is far smaller than the wavelength, and a value for a range is a mean over photon energy. The dip is the lowest clear local minimum from 390 to 750 nm, and its place is only rough.", "The lowest plasmon is taken as the first energy at which ε₁ rises through zero with an ε₂ under 2, or under 5 if that zero is sharp. The strongest peak of energy loss can lie far higher. Over 8 eV ε₁ often grazes zero, so the plasmon can be many eV wide, and another zero could have counted. Its energy hasn't been tested against measurement."], "values": {"unscreened_plasma_energy_of_free_electrons_eV": 4.67, "least_unscreened_plasma_energy_over_polarisations_eV": 3.83, "polarisation_of_plasmon_and_onset": "along a", "lowest_plasmon_eV": 11.86, "interband_onset_eV": null, "reflectance_percent": {"450 nm": 44, "550 nm": 53, "633 nm": 58, "650 nm": 58}, "permittivity_at_633_nm": {"ε1": -6.0, "ε2": 14}, "dip_in_reflectance": {"wavelength_nm": 430, "reflectance_percent": 43}, "interband_ε2": {"0.5 eV": 52, "0.75 eV": 33, "1 eV": 30, "1.25 eV": 18, "1.5 eV": 17, "2 eV": 13, "3 eV": 10, "5 eV": 5.1}, "plasmonic_quality_−ε1/ε2_at_633_nm": 0.44, "colour_CIELAB": {"L*": 78, "a*": 4, "b*": 10, "C*": 10}, "sunlight_absorbed_by_an_opaque_piece_percent": 39, "daylight_through_a_10_nm_film_percent": 37, "width_of_hyperbolic_range_eV": 0.0, "absorption_of_a_small_sphere_in_water_um2_per_um3": {"400 to 700 nm": 23, "700 to 1350 nm": 7.3}, "mean_interband_ε2_from_800_to_2500_nm": 28}, "structure": {"cell": {"a": 4.361, "b": 4.417, "c": 26.065}, "sites": [["Sr", "2a", 0, 0, 0], ["Sr", "4j", 0.5, 0, 0.349], ["Zn", "4i", 0, 0, 0.2503], ["Zn", "4j", 0.5, 0, 0.0977], ["Ga", "4i", 0, 0, 0.45], ["Ga", "4j", 0.5, 0, 0.1961]], "relaxed_in": "r²SCAN", "starting_structure": "a calculated one from the Alexandria database"}, "ground_state": {"method": "r²SCAN", "program": "dft", "energy_above_hull_meV_per_atom": 29, "magnetic_order": "none"}, "notes_on_the_results": {"notes": ["The free electrons' plasma energy is 4.67 eV (5.3 along a, 4.7 along b and 3.8 along c). The plasmon is given for light polarised along a, where the crystal conducts best. That polarisation's ε₁ first rises through zero at 1.88 eV, but with an ε₂ of 9.7 that is too damped to count as a plasmon. The lowest zero that is sharp, or has little loss, is the plasmon at 11.86 eV.", "For light polarised along a, the ε₂ of the transitions between bands is already over 1 at 0.3 eV, the lowest energy that is looked at, so no onset is given. A clear window, in which it stays under 1 just above the plasmon, is looked for only where the plasmon lies under 5 eV.", "At 633 nm, by axis, ε is 0.57 + 11i along a, −7.4 + 19i along b and −11 + 11i along c. Depending on the polarisation, it reflects 43% along a, 62% along b and 69% along c, a contrast of 26 points.", "The absorption of a small sphere of it in water has no strong, clear peak between 0.5 and 5 eV, but rises to 100 μm² per μm³ by 5 eV. The sphere's plasmon needs ε₁ near −3.5 and a small ε₂.", "From 2.82 eV to 3.41 eV, ε₁ is negative for one polarisation and positive for another, and that is the widest of several such stretches. But to count as hyperbolic it has to be larger in size than ε₂ in both, and no such range is 0.05 eV wide. Within that stretch it comes nearest at 3.24 eV, where ε is 0.75 + 8.5i along a, −2.0 + 11i along b and −2.8 + 13i along c."]}, "run_times": {"this_property": ["r²SCAN single point with independent-particle optics (11 atoms, 240 k-points, 154 bands, k·p interpolation between the k-points): 2.9 min on 4 vCPUs (AMD EPYC)."]}}